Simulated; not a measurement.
{"formula": "MgCdTe2", "space_group": "Pmc2_1", "property": "point defect", "of": {"defect": "In on Cd's site"}, "method": {"name": "DD-RSH-CAM supercell at one k-point, with the atoms held where r²SCAN+rVV10 left them after a search in PBEsol, and corrected for its size", "program": "VASP 6.6.1, with our DFT code for the band gap and the permittivities, and pydefect 0.10.1 for the correction", "known_error": "Seventeen donors' levels were 0.19 eV from measured ones on average, but the six deeper than 0.1 eV were 0.4 off and the worst 1.7."}, "notes": ["Charges from +1 to −1 were calculated, in a supercell of 48 atoms whose images lie 10.9 Å apart. There, at one mean-value k-point, away from Γ, VASP relaxed ten defect structures with PBEsol, and then, with r²SCAN+rVV10, the best at each charge that the defect held. A relaxation stops, often at its first step in the second functional, once it is predicted to gain under 4 meV more in the first or 8 meV in the second, and that gain is counted. One that runs out of steps may have up to 50 meV left. The size correction (after Kumagai and Oba) uses a static permittivity of 8.3 to 8.8 by axis.", "VASP then ran DD-RSH-CAM on four of the defect's structures and on the perfect cell, with the atoms held. Those are the states that were stable in r²SCAN or might become so, and the hybrid hasn't tested any other charge. The valence-band top is the perfect cell's highest level, moved by r²SCAN's step from its k-point to the true top, and the gap of 3.0 eV is DD-RSH-CAM's by our DFT code. These values leave out spin–orbit coupling, which narrows the ground state's gap by 0.25 eV. DD-RSH-CAM's share of exact exchange falls from 100% at short range to 17% at long range, which is the inverse of the crystal's electronic permittivity, and is half way between at 0.4 Å.", "The remaining notes are on the crystal's structure and ground state.", "The gap in r²SCAN+rVV10 is typically 20 to 30% too narrow, by our tests.", "With spin–orbit coupling a gap in r²SCAN+rVV10 is usually too narrow, so it needn't be nearer the real one than the gap without."], "caution": "Some of these results are doubtful; see the notes after them.", "structure": {"cell": {"a": 4.588, "b": 7.908, "c": 7.498}, "sites": [["Mg", "2a", 0, 0.1665, 0], ["Cd", "2b", 0.5, 0.3332, 0.4986], ["Te", "2a", 0, 0.1639, 0.6283], ["Te", "2b", 0.5, 0.3293, 0.1211]], "relaxed_in": "r²SCAN+rVV10", "starting_structure": "a calculated one from the Alexandria database"}, "values": {"host_band_gap_eV": 2.96, "stable_charges": [1, -1], "further_charges_may_be_stable": true, "transition_levels": [{"charges": "+1/-1", "above_valence_band_eV": 2.3, "below_conduction_band_eV": 0.67}]}, "ground_state": {"method": "r²SCAN+rVV10", "program": "our DFT code", "energy_above_hull_meV_per_atom": 4, "magnetic_order": "none"}, "notes_on_the_results": {"notes": ["As the Fermi level rises through the gap, the defect's charge goes from +1 to −1. (+1/−1) lies 2.30 eV above the valence-band top and 0.67 eV below the conduction-band bottom. It takes more than one electron at once, but there the charge 0 lies 0.01 eV higher, so near that a negative U isn't shown.", "Counting from the valence-band top, the study from r²SCAN+rVV10's energies, in HSE06's gap of 2.4 eV, has (+1/0) at 1.69 eV; (0/−1) unsettled at 2.14 eV. That puts (+1/0) 0.72 eV below HSE06's conduction-band bottom. That study's energy at a charge of 0 isn't plain r²SCAN's, whose self-interaction tends to spread a carrier. The trapped electron's energy is taken from its orbital, as calculated in the same structure without that carrier. Not all of that study's levels are settled.", "At a charge of +1, it has 4 Te at 2.80 Å, where Cd had 4 Te at 2.83 Å. At a charge of −1, it has 6 Te at 2.96 to 3.61 Å and 2 Mg at 3.19 Å, where Cd had 4 Te at 2.83 Å (of which 1 Te is now 4.73 Å away), and lies 2.2 Å off the site.", "With self-interaction taken out, the study in r²SCAN traps an electron 0.72 eV from the conduction-band bottom, at a charge of 0. Methods can differ by half an eV or more on such a carrier, even on one structure.", "At a charge of −1 it has moved so far that it is really an interstitial beside a vacancy. Only the nearest neighbours are listed, so longer bonds may be left out.", "Another form of this crystal is 1 meV per atom lower, so this one may be unstable to a distortion that this supercell can't hold."]}, "run_times": {"this_property": ["Our DFT code, r²SCAN DFPT permittivity and Born charges with their ground state (8 atoms, 54 k-points, 128-point k-mesh for the density and further k-points of its own for the field's response): 57 s on 16 vCPUs (AMD EPYC).", "Our DFT code, RPA@r²SCAN dielectric matrix at one q-point with its ground state (8 atoms, 2 k-points, 1,135 empty bands, 150 eV screening cutoff): 22 s on 16 vCPUs (AMD EPYC).", "Our DFT code, DD-RSH-CAM single point (8 atoms, 45 k-points): 72 s on 16 vCPUs (AMD EPYC).", "Our DFT code, DD-RSH-CAM's screened stand-in single point with band energies (8 atoms, 45 k-points, bands at 2 k-points): 88 s on 16 vCPUs (AMD EPYC).", "Our DFT code, r²SCAN single point, 2 runs (8 atoms): 8 s (45 k-points) and 16 s (144 k-points) on 4 vCPUs (AMD EPYC).", "Our DFT code, r²SCAN single point with band energies, 3 runs (8 atoms): from 9 s (45 k-points, bands at 4 k-points) to 16 s (45 k-points, bands at 48 k-points) on 4 vCPUs (AMD EPYC), summing to 37 s.", "Our DFT code, HSE06 single point with band energies (8 atoms, 45 k-points, bands at 2 k-points): 67 s on 16 vCPUs (AMD EPYC).", "Our DFT code, r²SCAN DFPT Γ-point phonons, permittivity and Born charges with their ground state (8 atoms, 54 k-points, 128-point k-mesh for the density and further k-points of its own for the field's response): 78 s on 16 vCPUs (AMD EPYC).", "pydefect, finite-size charge corrections, 17 runs: 2 to 3 s each on 4 vCPUs (Intel Xeon), summing to 36 s.", "Its runs, timed or not, include those on the perfect crystal, and the semilocal search for the defect's structures."]}}